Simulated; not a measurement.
{"formula": "Al2TeSe2", "space_group": "I4_1md", "property": "point defect", "of": {"defect": "interstitial Se"}, "method": {"name": "r²SCAN+rVV10 supercell at one k-point, searched from several starting structures in PBEsol, corrected for its size, and set against HSE06's band edges", "program": "VASP 6.6.1, with our DFT code for the band edges and the permittivity, and pydefect 0.10.1 for the correction", "known_error": "This sort of defect wasn't checked systematically, but donors' levels deeper than 0.1 eV were 0.4 eV from measured ones on average, and anion vacancies' 0.6 eV, and localised holes were up to 0.8 eV too deep; formation energies were 0.5 eV off for Schottky and Frenkel pairs, nearly all in halides, and a like calculation of neutral oxygen vacancies was 0.8 eV off."}, "notes": ["Charges from +2 to −2 were calculated, in a supercell of 50 atoms whose images lie 10.7 Å apart. There, at one mean-value k-point, away from Γ, VASP relaxed 17 defect structures with PBEsol, and then, with r²SCAN+rVV10, the best at each charge that the defect held. A relaxation stops, often at its first step in the second functional, once it is predicted to gain under 4 meV more in the first or 8 meV in the second, and that gain is counted. One that runs out of steps may have up to 50 meV left. The size correction (after Kumagai and Oba) uses a static permittivity of 6.8 to 8.1 by axis.", "The remaining notes are on the crystal's structure and ground state.", "The gap in r²SCAN+rVV10 is typically 20 to 30% too narrow, by our tests.", "With spin–orbit coupling a gap in r²SCAN+rVV10 is usually too narrow, so it needn't be nearer the real one than the gap without."], "caution": "Some of these results are doubtful; see the notes after them.", "values": {"host_band_gap_eV": 3.29, "stable_charges": [2, 1, 0, -1, -2], "transition_levels": [{"charges": "+2/+1", "above_valence_band_eV": 0.02, "below_conduction_band_eV": 3.27}, {"charges": "+1/0", "above_valence_band_eV": 0.34, "below_conduction_band_eV": 2.94}, {"charges": "0/-1", "above_valence_band_eV": null, "below_conduction_band_eV": null}, {"charges": "-1/-2", "above_valence_band_eV": 2.59, "below_conduction_band_eV": 0.69}], "formation_energy_with_fermi_level_at_valence_band_top_eV": {"+2": 0.79, "+1": 0.81, "0": 1.15, "-1": 3.44, "-2": 6.04}, "formation_energy_with_fermi_level_in_mid_gap_eV": 1.15, "growth_for_these_energies": {"favours_the_defect": "most", "chemical_potentials_from_elements_at_0_K_eV": {"Se": -0.71}, "in_equilibrium_with": ["elemental Te", "solid Al₂Se₃ (structure by analogy)"]}, "opposite_growth": {"chemical_potentials_from_elements_at_0_K_eV": {"Se": -1.7}, "in_equilibrium_with": ["elemental Al", "solid Al₂Te₃ from the Materials Project"], "adds_to_formation_energy_eV": 0.99}, "unpaired_electrons": {"+2": 0, "+1": 1, "0": 0, "-1": 1, "-2": 0}, "capture_of_a_carrier": {"charge_before": -1, "captures": "electron", "zero_phonon_line_eV": 0.69, "relaxation_energy_eV": 0.47, "mean_phonon_energy_meV": 23, "huang_rhys_factor": 20.0, "classical_barrier_to_nonradiative_capture_eV": 0.03, "emission_peak_if_radiative_eV": null, "emission_width_at_300_K_eV": null}}, "structure": {"cell": {"a": 7.27, "c": 10.669}, "sites": [["Al", "8b", 0, 0.2213, 0], ["Te", "4a", 0, 0, 0.6017], ["Se", "8b", 0, 0.25, 0.2249]], "relaxed_in": "r²SCAN+rVV10", "starting_structure": "a calculated one, made by putting other elements into a structure from the Materials Project or the Crystallography Open Database and relaxing it with the learned potential PET-OMat"}, "ground_state": {"method": "r²SCAN+rVV10", "program": "our DFT code", "energy_above_hull_meV_per_atom": 0, "magnetic_order": "none"}, "notes_on_the_results": {"notes": ["Aligned by the mean electrostatic potential, HSE06's valence-band top lies 0.30 eV below r²SCAN+rVV10's, and its conduction-band bottom 0.10 eV above r²SCAN+rVV10's, whose gap is 2.88 eV with the supercell's settings. These values leave out spin–orbit coupling, which narrows the ground state's gap by 0.12 eV. Unless it is said below, a deep level stays put while those edges move, so its depth changes by that edge's shift.", "The level (0/−1) isn't settled, since if the localised hole comes out too deep, it comes out too near the valence band. The crossing (0/−2) doesn't depend on that, and lies 2.44 eV above the valence-band top. At the level (−1/−2) the hole is localised on and around one Se (one with 3 Al neighbours), though it is at the point of spreading. Its energy is taken from the orbital that it empties, in the distorted cell with that orbital filled, since r²SCAN would spread it out, and moves with the valence-band top from r²SCAN to HSE06.", "At a charge of −2, it has 3 Al at 2.44 to 2.63 Å, and one Te atom has moved 1.6 Å away from it. At a charge of 0, it has 2 Al at 2.53 Å and 2 Te at 2.70 to 2.94 Å, and one Te atom has moved 0.9 Å away from it. At a charge of +1, with one unpaired electron and 83% of the atoms' spin on two Te, it has 2 Al at 2.41 to 2.77 Å and 1 Te at 2.58 Å, and one Te atom has moved 1.1 Å away from it. At a charge of +2, it has 2 Al at 2.49 to 2.58 Å and 1 Te at 2.63 Å, and one Te atom has moved 1.2 Å away from it. At a charge of −1 the defect has the localised hole. 36% of its orbital is on one Se, with 40% in all on two Te nearby. The Se's 3 bonds to Al, of 2.44 to 2.63 Å, lengthen by between 0.04 and 0.11 Å.", "From its element at 0 K, whatever else that would form, it costs 0.71 eV less.", "At a charge of −1 the defect can capture an electron from the conduction-band bottom, which frees 0.69 eV. The atoms then move, by 5.5 amu^½ Å in mass-weighted distance, and give 0.47 eV to phonons, so the emission peaks at 0.23 eV. Of that relaxation, 0.06 eV is the correction for the cell's size, mostly for the ions' polarisation beyond it. The motion and its forces are only those within the cell. By the forces that set off that motion, the phonons' mean energy is 23 meV, and so the Huang–Rhys factor is 20. That makes the band 0.25 eV wide at half its height in the cold, and 0.38 eV at 300 K. The two states' parabolas cross 0.03 eV up, which is the classical barrier to capture without light. Any error in HSE06's gap passes into these energies. Stiff modes rule the phonons' mean energy, so the Huang–Rhys factor is a lower bound. By these energies so much of what the capture frees goes to phonons that it would hardly give light, so its peak and width are only for information. In our tests in GaN, this method's emission peaks were 0.15 to 0.9 eV too low.", "That near the valence-band top, and at so high a charge, (+2/+1) may not lie in the gap at all, given the error of the correction for the cell's size.", "These numbers aren't settled, and are only for information. Counted from the valence-band top, the runs put the level (0/−1) at 2.29 eV.", "With the Fermi level less than 0.27 eV below the conduction-band bottom its energy is below zero, so it would form until it had pushed the Fermi level back.", "The level (+2/+1) lies inside r²SCAN's own valence band, and would leave the gap if it moved with that edge to HSE06's. The charge −1 is stable by only 0.15 eV, which is within this method's error, so it may not be stable at all. Each charge's spin was chosen at a k-point that splits degenerate levels, and in PBEsol unless another came close there, so a higher one may be the true one. Only its likeliest places were calculated, so a lower one may have been missed. Only the nearest neighbours are listed, so longer bonds may be left out. HSE06 often makes so wide a gap too narrow, by a few tenths of an eV or, in the widest, by over 2 eV, so levels may lie further from one edge or both than is given, and one just inside the true gap may be missed. The edges' error also passes into the formation energies of charged states, and of those with a shallow or localised carrier."]}, "run_times": {"this_property": ["Our DFT code, r²SCAN single point, 2 runs (10 atoms): 10 s (75 k-points) and 13 s (5×5×5 k-mesh) on 4 vCPUs (AMD EPYC).", "Our DFT code, r²SCAN single point with band energies, 2 runs (10 atoms, 75 k-points): 21 s (bands at 43 k-points) and 21 s (bands at 28 k-points) on 4 vCPUs (AMD EPYC).", "Our DFT code, HSE06 single point with band energies (10 atoms, 75 k-points, bands at 2 k-points): 1.7 min on 16 vCPUs (Intel Xeon).", "Our DFT code, r²SCAN single point with band energies (10 atoms, 75 k-points, bands at 4 k-points): 13 s on 4 vCPUs (Intel Xeon).", "Our DFT code, r²SCAN DFPT Γ-point phonons, permittivity and Born charges with their ground state (10 atoms, 75 k-points, further k-points of its own for the field's response): 65 s on 16 vCPUs (Intel Xeon).", "pydefect, finite-size charge corrections, 25 runs: 1 to 3 s each on 4 vCPUs (AMD EPYC), summing to 49 s.", "Its runs, timed or not, include those on the perfect crystal, and any on an element, but not those behind its hull of competing phases."]}}